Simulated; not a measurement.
{"formula": "HgTl4OSe", "space_group": "P2_1/m", "property": "orbital make-up of the electronic states", "method": {"name": "r²SCAN+rVV10, with Löwdin's projections of the states", "program": "our DFT code", "known_error": "In our tests on 61 crystals, our DFT code and VASP agreed within 0.05 eV on a centre and 1 point on a share nine times in ten, but another choice of orbitals often changes a share by 10 to 60% of itself, and typically moves a centre by 0.1 eV, or by 0.3 for an early metal's d and 0.7 for a metal's p."}, "notes": ["Our DFT code projects the states on free atoms' orbitals, made orthogonal by Löwdin's method, and our own script averages over energy, so counts and shares are approximate.", "A shell's centre is the mean energy of the middle 80% of its filled states, over all its element's atoms, and its marks are the means around their 10% and 90% points. Its count includes its share of the bonds, so a formally empty shell has one too.", "What a shell has below the lowest energy that is counted, as in the 2s bands of N, O and F, is left out, so its count can be short.", "Energies are from the valence-band top, and states are counted down to −12 eV, or −17 for Hg 5d and Tl 6s. A shell may have gaps between its marks, so its centre is a mean and needn't be a level. Weight in a distant band can pull a mark far out, and the centre too.", "The shares of the highest filled and the lowest empty state are means over any states that are degenerate with them. Those within 0.3 eV can differ, since a flatter band nearby can outweigh that state.", "The rest of the states lies in shells that aren't named, such as most elements' outer s, or in no orbital, as between the atoms. Most metals' empty p shells aren't projected on, so their neighbours' counts and shares take in part of that weight.", "These states are calculated without spin–orbit coupling, which would split Hg 5d, Se 4p and Tl 6p.", "The remaining notes are on the crystal's structure and ground state.", "Without spin–orbit coupling, a narrow gap in r²SCAN+rVV10 of a compound of Sb, Te, Hg or Tl can be too wide as well as too narrow."], "structure": {"cell": {"a": 6.743, "b": 6.843, "c": 8.899, "beta": 109.37}, "sites": [["Hg", "2e", 0.2647, 0.25, 0.0976], ["Tl", "2e", 0.5772, 0.25, 0.8543], ["Tl", "2e", 0.6332, 0.25, 0.445], ["Tl", "4f", 0.0599, -0.0026, 0.7587], ["O", "2e", 0.8097, 0.25, 0.72], ["Se", "2e", 0.2167, 0.25, 0.5224]], "relaxed_in": "r²SCAN+rVV10", "starting_structure": "a calculated one from the Alexandria database"}, "values": {"filled_shells": {"Hg 5d": {"electrons_per_atom": 9.9, "centre_eV": -6.69, "lower_mark_eV": -6.9, "upper_mark_eV": -6.3}, "Tl 6s": {"electrons_per_atom": 1.7, "centre_eV": -4.69, "lower_mark_eV": -7.0, "upper_mark_eV": -1.0}, "Tl 6p": {"electrons_per_atom": 1.1, "centre_eV": -3.15, "lower_mark_eV": -6.9, "upper_mark_eV": -1.0}, "O 2p": {"electrons_per_atom": 4.9, "centre_eV": -2.87, "lower_mark_eV": -6.4, "upper_mark_eV": -1.0}, "Se 4p": {"electrons_per_atom": 4.5, "centre_eV": -1.85, "lower_mark_eV": -5.1, "upper_mark_eV": -0.6}}, "shares_within_0.3_eV_of_the_valence_band_top_percent": {"Se 4p": 32, "Tl 6s": 29, "Tl 6p": 14, "O 2p": 10, "the rest": 14}, "shares_within_0.3_eV_of_the_conduction_band_bottom_percent": {"Tl 6p": 71, "Tl 6s": 13, "O 2p": 5, "Se 4p": 4, "the rest": 7}, "shares_of_the_highest_filled_state_percent": {"Se 4p": 35, "Tl 6s": 32, "Tl 6p": 12, "O 2p": 7, "the rest": 15}, "shares_of_the_lowest_empty_state_percent": {"Tl 6p": 75, "Tl 6s": 20, "Se 4p": 1, "the rest": 3}}, "ground_state": {"method": "r²SCAN+rVV10", "program": "our DFT code", "energy_above_hull_meV_per_atom": 39, "magnetic_order": "none"}, "run_times": {"this_property": ["Our DFT code, r²SCAN+rVV10 single point with density of states (14 atoms, 100 k-points, 504-point k-mesh for the density of states): 2.2 min on 16 vCPUs (Intel Xeon)."]}}